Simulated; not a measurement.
{"material": "amorphous Ga₉₄Hf₆ oxide", "family": "amorphous oxide semiconductors", "design": {"base": "Ga", "second": "Hf", "second_percent": 6, "third": null, "third_percent": 0, "fourth": null, "fourth_percent": 0}, "nominal_atomic_percent": {"Ga": 37.15, "Hf": 2.37, "O": 60.47}, "method": "One cell of this glass, which learned potentials quenched from the melt and DFT then relaxed. One cell's values scatter about the glass's. Springs kept the hot anions from pairing. So fast a quench leaves more disorder than a real glass has, and the composition may really crystallise or unmix. VASP then calculated the cells in r²SCAN+rVV10 at one k-point, without spin. A cell counts as relaxed if no force is over 0.15 eV/Å. A learned potential proposes how the ions follow a strain or a field, and directions in which it slides are pinned. That can leave one cell's modulus a fifth too high. The moduli are Voigt's averages, an upper bound. Neighbours are counted within 1.32 times the cation's usual distance to its three nearest anions, and their means are over the cations. The mean bond length averages each kind of bond's median. The formation energy is from the elements' crystals and molecules, whose runs had their own cutoff and k-meshes, with no correction. The electrons' responses are plain r²SCAN's. The spectrum is of independent electrons on a finer mesh, with the empty bands raised by HSE06's shift. Tauc's line is fitted where α is 30,000 to 200,000 per cm, and no gap is given where it ends well below the cells' lowest transitions. The index is at 633 nm, from ε∞ in a finite field, with that spectrum's dispersion.", "check_against_measurements": {"summary": "Against measurements on dense films and bulk glasses of oxides and oxynitrides, this method's mean error, and its root-mean-square error in a change, were: density 1% low and 5% (45 cases); Young's modulus 18% low and 21% (29 cases); index 1% high and 3% (34 cases); dielectric constant κ 3% low and 37% (76 cases); Tauc gap 13% low and 23% (31 cases, and 1 with no value). Over amorphous materials of all sorts, they were 1% high and 2% for 50 bond lengths, and 1% high and 13% for 53 coordination numbers. No formation energy or thermal conductivity was compared.", "properties": {"density": {"bar": "met", "least_change_taken_as_resolved": "12%"}, "Young's modulus": {"bar": "missed, with an error in a change of 21% (23% among films), against a bar of 11% and 64% for predicting no change", "least_change_taken_as_resolved": "26%"}, "refractive index": {"bar": "missed, with an error in a change of 4.1% among films, against a bar of 3.5% and 19% for predicting no change", "least_change_taken_as_resolved": "7%"}, "dielectric constant κ": {"bar": "missed, with an error in a change of 37% (45% among films), against a bar of 15% and 90% for predicting no change", "least_change_taken_as_resolved": "57%"}, "mean bond length": {"bar": "missed, with an error in a change of 2.7% among films, against a bar of 2% and 22% for predicting no change", "least_change_taken_as_resolved": "4%"}, "mean coordination number": {"bar": "missed, with an error in a change of 13% (15% among films), against a bar of 10% and 69% for predicting no change", "least_change_taken_as_resolved": "17%"}}}, "atoms_in_the_cell": {"Ga": 38, "Hf": 2, "O": 61}, "density_g_per_cm3": 5.557, "youngs_modulus_gpa": 103.618, "mean_coordination": 4.625, "mean_bond_length_angstrom": 1.898, "formation_energy_ev_per_atom": -2.116, "static_dielectric_constant": 11.986, "refractive_index": 1.905, "bulk_modulus_gpa": 94.691, "shear_modulus_gpa": 39.32, "electronic_dielectric_constant": 3.529, "hse06_gap_between_levels_at_gamma_ev": 3.776, "failures": [], "structure_from_the_learned_potential": {"cubic_cell_side_angstrom": 10.622, "positions_angstrom": {"Ga": [[7.573, 8.05, 2.205], [6.997, 10.549, 3.305], [5.943, 1.811, 0.478], [8.668, 3.003, 10.235], [7.09, 4.907, 1.35], [7.325, 4.049, 6.012], [5.833, 6.916, 7.834], [2.654, 1.329, 8.817], [9.865, 9.727, 4.841], [0.831, 4.845, 5.73], [2.141, 7.22, 10.3], [3.045, 7.155, 4.981], [10.465, 2.036, 7.69], [10.477, 5.148, 8.725], [0.407, 2.211, 4.5], [1.907, 10.428, 4.116], [4.511, 0.925, 6.033], [9.298, 5.691, 3.863], [6.448, 6.672, 4.762], [2.227, 4.761, 3.086], [4.596, 9.273, 3.829], [5.195, 6.723, 0.355], [5.405, 3.49, 8.038], [3.249, 8.984, 7.74], [1.107, 9.904, 10.116], [6.056, 10.126, 8.69], [2.962, 5.742, 7.734], [9.07, 6.854, 6.42], [10.593, 4.966, 0.989], [7.576, 0.91, 6.151], [4.026, 9.899, 0.722], [7.921, 2.642, 3.274], [0.881, 7.663, 2.55], [0.071, 1.677, 1.763], [8.293, 6.762, 9.855], [4.282, 4.1, 5.183], [3.482, 1.767, 2.911], [9.27, 9.707, 7.891]], "Hf": [[3.482, 3.824, 0.059], [8.744, 10.058, 0.177]], "O": [[6.451, 6.673, 9.54], [5.553, 10.606, 4.756], [8.088, 4.439, 2.927], [4.595, 2.799, 6.45], [10.561, 0.232, 0.713], [5.967, 4.871, 4.976], [5.052, 8.627, 8.117], [9.192, 6.428, 8.25], [8.452, 8.01, 0.527], [3.001, 7.402, 6.835], [6.492, 6.603, 1.73], [1.914, 4.421, 1.315], [9.781, 3.422, 8.773], [5.58, 10.616, 10.486], [7.493, 2.442, 5.11], [7.089, 3.276, 0.563], [2.518, 3.125, 9.06], [3.174, 1.191, 4.699], [8.022, 7.176, 3.864], [7.079, 7.088, 6.487], [6.021, 9.102, 2.623], [8.153, 10.39, 4.795], [3.621, 10.364, 2.492], [0.897, 0.827, 8.536], [7.714, 9.407, 8.89], [9.6, 1.876, 3.288], [0.505, 0.441, 5.218], [4.846, 7.445, 4.463], [9.082, 0.829, 7.245], [3.657, 3.647, 3.512], [10.597, 6.468, 5.198], [10.131, 3.161, 0.853], [4.799, 5.317, 7.576], [2.954, 9.057, 4.773], [0.452, 9.136, 3.557], [6.124, 0.699, 7.265], [5.01, 4.94, 0.717], [8.38, 9.823, 2.186], [10.313, 6.207, 2.364], [8.729, 5.092, 5.601], [8.065, 1.228, 10.229], [1.338, 8.34, 0.917], [0.316, 3.011, 6.19], [0.722, 4.082, 3.972], [4.971, 2.639, 9.564], [4.167, 2.238, 1.261], [1.182, 5.264, 7.508], [2.018, 8.585, 9.016], [3.19, 5.848, 9.617], [1.528, 1.543, 2.9], [0.542, 5.998, 10.192], [3.975, 8.053, 0.428], [2.733, 0.209, 10.358], [8.674, 5.179, 0.161], [2.286, 6.628, 3.317], [6.677, 1.544, 2.462], [9.593, 8.692, 6.402], [2.834, 5.224, 5.564], [3.471, 0.209, 7.49], [7.158, 3.704, 7.755], [10.112, 9.298, 9.436]]}}, "structure_relaxed_by_dft": {"cubic_cell_side_angstrom": 10.597, "positions_angstrom": {"Ga": [[7.559, 8.042, 2.205], [6.967, 10.533, 3.304], [5.925, 1.794, 0.489], [8.623, 2.999, 10.176], [7.069, 4.901, 1.342], [7.334, 4.043, 6.032], [5.809, 6.907, 7.808], [2.686, 1.348, 8.81], [9.839, 9.709, 4.814], [0.828, 4.837, 5.714], [2.139, 7.219, 10.266], [3.02, 7.128, 4.972], [10.465, 2.022, 7.674], [10.452, 5.142, 8.706], [0.408, 2.208, 4.482], [1.909, 10.401, 4.103], [4.499, 0.925, 6.027], [9.306, 5.669, 3.849], [6.442, 6.657, 4.735], [2.219, 4.754, 3.075], [4.577, 9.233, 3.831], [5.173, 6.694, 0.356], [5.398, 3.468, 8.028], [3.235, 8.966, 7.688], [1.106, 9.899, 10.07], [6.038, 10.101, 8.691], [2.961, 5.698, 7.735], [9.065, 6.849, 6.389], [10.552, 4.955, 0.974], [7.558, 0.904, 6.154], [4.011, 9.86, 0.745], [7.89, 2.649, 3.275], [0.878, 7.656, 2.525], [0.056, 1.676, 1.755], [8.273, 6.772, 9.814], [4.289, 4.095, 5.166], [3.468, 1.769, 2.911], [9.251, 9.671, 7.873]], "Hf": [[3.465, 3.817, 0.059], [8.718, 10.032, 0.174]], "O": [[6.428, 6.655, 9.518], [5.532, 10.578, 4.748], [8.079, 4.443, 2.917], [4.588, 2.793, 6.436], [10.528, 0.234, 0.699], [5.978, 4.854, 4.969], [5.036, 8.614, 8.096], [9.174, 6.423, 8.218], [8.448, 7.989, 0.541], [3.031, 7.351, 6.83], [6.466, 6.595, 1.743], [1.901, 4.386, 1.302], [9.773, 3.411, 8.741], [5.579, 10.563, 10.495], [7.475, 2.44, 5.114], [7.058, 3.271, 0.548], [2.498, 3.155, 9.012], [3.157, 1.207, 4.702], [8.027, 7.171, 3.863], [7.069, 7.069, 6.466], [5.986, 9.09, 2.591], [8.118, 10.354, 4.795], [3.571, 10.319, 2.516], [0.921, 0.818, 8.537], [7.692, 9.35, 8.876], [9.561, 1.86, 3.283], [0.501, 0.444, 5.211], [4.827, 7.412, 4.439], [9.062, 0.832, 7.251], [3.656, 3.641, 3.494], [0.004, 6.476, 5.169], [10.084, 3.15, 0.839], [4.799, 5.284, 7.557], [2.941, 9.039, 4.825], [0.456, 9.125, 3.533], [6.104, 0.705, 7.268], [4.999, 4.906, 0.738], [8.363, 9.824, 2.188], [10.286, 6.205, 2.337], [8.755, 5.064, 5.604], [8.015, 1.215, 10.191], [1.335, 8.352, 0.903], [0.35, 3.001, 6.178], [0.685, 4.088, 3.939], [4.928, 2.588, 9.534], [4.145, 2.221, 1.255], [1.18, 5.269, 7.49], [2.009, 8.57, 8.971], [3.206, 5.823, 9.615], [1.519, 1.554, 2.892], [0.557, 6.002, 10.167], [3.946, 8.021, 0.433], [2.746, 0.217, 10.342], [8.654, 5.174, 0.141], [2.293, 6.624, 3.28], [6.628, 1.558, 2.464], [9.582, 8.674, 6.374], [2.814, 5.197, 5.524], [3.459, 0.217, 7.466], [7.167, 3.683, 7.782], [10.085, 9.249, 9.416]]}}, "run_times": ["melt and quench on the learned potential PET-MAD-S 1.6 (with VASP's single points, to correct its pressure), 6 runs (99 to 101 atoms): 1,739 to 3,180 s each on 16 vCPUs (AMD EPYC, Intel Xeon).", "r²SCAN+rVV10 relaxation in VASP, 6 runs (99 to 101 atoms): 414 to 903 s each on 16 vCPUs (AMD EPYC, Intel Xeon).", "r²SCAN response to a field in VASP, 4 runs (99 to 101 atoms): 996 to 3,057 s each on 16 vCPUs (AMD EPYC, Intel Xeon).", "r²SCAN+rVV10 force constants in VASP, 4 runs (99 to 101 atoms): 916 to 1,339 s each on 16 vCPUs (AMD EPYC).", "r²SCAN+rVV10 elastic constants in VASP, 6 runs (99 to 101 atoms): 1,552 to 2,649 s each on 16 vCPUs (AMD EPYC, Intel Xeon).", "HSE06 levels in VASP, 4 runs (99 to 101 atoms): 259 to 404 s each on 16 vCPUs (AMD EPYC).", "r²SCAN optical spectrum in VASP, 4 runs (99 to 101 atoms): 1,370 to 2,940 s each on 16 vCPUs (AMD EPYC)."]}